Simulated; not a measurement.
{"formula": "TiGeO4", "space_group": "I-4m2", "property": "lattice thermal conductivity", "of": {"temperature_K": 600}, "method": {"name": "the phonons' Boltzmann equation with three-phonon, four-phonon and isotope scattering, and wave-like tunnelling between branches, on forces from r²SCAN", "program": "The DFT code, phono3py 4.13 and FourPhonon 1.3, with our own scripts for the force constants", "known_error": "In our test of r²SCAN near 300 K on 44 crystals that are bonded in three dimensions, it lay typically 13% above single crystals' measured values and 50% above polycrystals', and one in ten was off by a factor of 2."}, "notes": ["The crystal is taken as perfectly ordered, and any mixing of its elements on one kind of site, as in a solid solution, would usually lower the conductivity, and greatly if their masses differ widely.", "The conductivity is a mean over directions, for the perfect lattice as it is at 0 K, whether or not that survives to this temperature.", "The force constants were fitted to the forces in 156 randomly displaced supercells, with Born charges found by perturbation theory with r²SCAN.", "The strongest bonds set the cubic forces' share, which says little of a loosely held atom.", "The carriers' medians are weighted by the heat that each mode carries, and that of the free path needn't be the product of the other two. These medians follow whichever modes still carry the heat, so more scattering can raise them.", "Branches are counted from the lowest at each wavevector.", "The phonons' mesh has 2,250 wavevectors, and a listed mode's share of the heat is that of all its equivalent wavevectors together. The modes nearest Γ also stand for the longer waves that the mesh misses, so their shares, and those of the lowest frequencies, depend on the mesh.", "Tunnelling between branches is in the conductivity, and is left out of the shares of the heat and of the medians.", "An element's sites are numbered in the order in which the structure lists them.", "Wavevectors q are in the reciprocal axes of the conventional cell.", "The remaining notes are on the crystal's structure and ground state.", "The gap in r²SCAN is typically 20 to 30% too narrow, by our tests."], "structure": {"cell": {"a": 3.702, "c": 9.611}, "sites": [["Ti", "2a", 0, 0, 0], ["Ge", "2c", 0, 0.5, 0.25], ["O", "4e", 0, 0, 0.2089], ["O", "4f", 0, 0.5, 0.0539]], "relaxed_in": "r²SCAN", "starting_structure": "a calculated one from the Alexandria database"}, "values": {"conductivity_W_per_m_K": 9.8, "conductivity_by_axis_W_per_m_K": {"a": 11, "b": 11, "c": 7.7}, "isotopically_pure_conductivity_W_per_m_K": 9.8, "conductivity_in_100_nm_grains_W_per_m_K": 7.0, "conductivity_by_axis_within_one_100_nm_grain_W_per_m_K": {"a": 8.1, "b": 8.1, "c": 4.8}, "frequency_below_which_heat_is_carried_in_100_nm_grains_cm-1": {"50%": 135, "90%": 351}, "percent_of_heat_by_the_lowest_three_branches_in_100_nm_grains": 71, "lattice_thermal_diffusivity_mm2_per_s": 2.9, "isochoric_heat_capacity_MJ_per_m3_K": 3.42, "heat_carriers": {"median_free_path_nm": 19, "median_speed_km_per_s": 3.8, "median_lifetime_ps": 4.0, "percent_of_heat_capacity_that_carries_half_the_heat": 1.3}, "frequency_below_which_heat_is_carried_cm-1": {"50%": 104, "90%": 322}, "percent_of_heat_by_frequency_cm-1": {"0 to 50": 22, "50 to 100": 26, "100 to 150": 20, "150 to 200": 9, "200 to 250": 5, "250 to 300": 5, "300 to 350": 5, "350 to 400": 3, "over 400": 4}, "percent_of_heat_by_branch": {"1": 35, "2": 24, "3": 21, "4": 2, "5": 3, "6": 3, "7 to 18": 12}, "modes_that_carry_the_most_heat": [{"branch": 1, "at": "q = (1/15, 0, 0)", "equivalent_wavevectors": 4, "frequency_cm-1": 23, "speed_km_per_s": 4.0, "lifetime_ps": 140, "percent_of_heat": 4.8}, {"branch": 2, "at": "q = (1/15, 0, 0)", "equivalent_wavevectors": 4, "frequency_cm-1": 23, "speed_km_per_s": 3.8, "lifetime_ps": 130, "percent_of_heat": 4.0}, {"branch": 1, "at": "q = (1/15, 0, 1/5)", "equivalent_wavevectors": 8, "frequency_cm-1": 35, "speed_km_per_s": 3.8, "lifetime_ps": 62, "percent_of_heat": 3.6}, {"branch": 3, "at": "q = (0, 0, 1/5)", "equivalent_wavevectors": 2, "frequency_cm-1": 52, "speed_km_per_s": 7.5, "lifetime_ps": 36, "percent_of_heat": 2.6}, {"branch": 3, "at": "q = (1/15, 0, 1/5)", "equivalent_wavevectors": 8, "frequency_cm-1": 72, "speed_km_per_s": 7.7, "lifetime_ps": 8.6, "percent_of_heat": 2.1}, {"branch": 1, "at": "q = (1/15, 1/15, 0)", "equivalent_wavevectors": 4, "frequency_cm-1": 31, "speed_km_per_s": 4.0, "lifetime_ps": 67, "percent_of_heat": 2.0}, {"branch": 2, "at": "q = (0, 0, 1/5)", "equivalent_wavevectors": 2, "frequency_cm-1": 26, "speed_km_per_s": 3.6, "lifetime_ps": 110, "percent_of_heat": 1.9}, {"branch": 1, "at": "q = (0, 0, 1/5)", "equivalent_wavevectors": 2, "frequency_cm-1": 26, "speed_km_per_s": 3.6, "lifetime_ps": 110, "percent_of_heat": 1.9}], "heat_capacity_weighted_anharmonic_linewidth_percent_of_frequency": 3.5, "cubic_forces_at_classical_thermal_displacements_percent_of_harmonic": 18, "four_phonon_percent_of_heat_carrying_phonons_scattering": 8, "tunnelling_percent_of_conductivity": 6}, "ground_state": {"method": "r²SCAN", "program": "dft", "energy_above_hull_meV_per_atom": 57, "magnetic_order": "none"}, "notes_on_the_results": {"notes": ["The conductivity would be 8% higher without four-phonon scattering, and 1% lower in the relaxation-time approximation.", "Our own correction for the longest sound waves, which phono3py's mesh samples poorly, gives 11% of the conductivity.", "The grains' walls are taken to scatter every phonon. The conductivity in grains includes 0.63 W/(m K) of tunnelling, which was calculated again with the walls' scattering added to the modes' widths. The values by axis within one grain include tunnelling.", "Tunnelling isn't calculated again for the mean values without four-phonon scattering and with one isotope of each element, but is held at 0.62 W/(m K).", "By the fitted force constants, the lowest optical mode at Γ is 196 cm⁻¹, moving the atoms mostly perpendicular to c, with 42% of its kinetic energy on Ti, 38% on Ge and 20% on O (15% on O2); and the lowest mode of the waves that double the cell, at the zone-boundary point q = (0, 0, 1), is 82 cm⁻¹, moving the atoms mostly perpendicular to c, with 47% of its kinetic energy on Ge, 28% on Ti and 26% on O (15% on O1 and 11% on O2). A mode can be low because its atoms are heavy, so these shares needn't show which atom is held most loosely.", "A separate calculation of its harmonic spectrum, by frozen waves, found no imaginary mode at its own wavevectors."]}, "run_times": {"this_property": ["Drawing of randomly displaced supercells: 1 s on 4 vCPUs (AMD EPYC).", "r²SCAN single point, 160 runs: from 6 s (18 atoms, 16 k-points) to 21 s (30 atoms, 20 k-points) on 4 vCPUs (AMD EPYC), summing to 29 min.", "r²SCAN DFPT permittivity and Born charges with their ground state (6 atoms, 147 k-points, further k-points of its own for the field's response): 12 s on 4 vCPUs (AMD EPYC).", "phono3py and FourPhonon, phonon Boltzmann transport with three-phonon scattering and randomly sampled four-phonon processes, after a fit of force constants to given forces (6 atoms, 2,250 three-phonon q-points): 2.9 min on 16 vCPUs (Intel Xeon).", "Together these used 2.7 vCPU-hours."]}}